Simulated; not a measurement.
{"formula": "Y6AgAl", "space_group": "I4/mmm", "property": "Bader charges", "method": {"name": "r²SCAN, with Bader's analysis of the density", "program": "our DFT code", "known_error": "In our tests on over 100 crystals, our DFT code's and VASP's mean charges of an element differed by 0.01 e in the median, and by about 0.3 e at most, in perchlorates, where our DFT code's match a calculation with all the electrons."}, "notes": ["Sites are numbered by element in the order of the structure's list, and are given only where an element's atoms differ by 0.05 e or more.", "A Bader charge is not an oxidation state: in a salt it's usually smaller, and in an alloy it also counts how the atoms share the space.", "Our own script averages the atoms' charges, and gives any maximum of the density on a bond between two like atoms of a non-metal or metalloid to those atoms."], "caution": "Some of these results are doubtful; see the notes after them.", "values": {"mean_charges_e": null}, "structure": {"cell": {"a": 5.261, "c": 16.569}, "sites": [["Y", "4e", 0, 0, 0.2524], ["Y", "8g", 0, 0.5, 0.1069], ["Ag", "2a", 0, 0, 0], ["Al", "2b", 0, 0, 0.5]], "relaxed_in": "r²SCAN", "starting_structure": "a calculated one from the Alexandria database"}, "ground_state": {"method": "r²SCAN", "program": "our DFT code", "energy_above_hull_meV_per_atom": 44, "magnetic_order": "antiferromagnetic"}, "notes_on_the_results": {"notes": ["A run for this analysis departs from the ground state's: the energy differs by over 25 meV per atom and a moment differs by 0.37 μB. So one of the two isn't converged, or they are in different states. For that reason its figures, which follow, don't count as the crystal's values.", "Bader charges, in e, as each element's mean: Y +0.58, Ag −1.61 and Al −1.86.", "Where an element's atoms differ, their charges by site are: Y1 −0.07 and Y2 +0.90.", "The atoms' regions have mean volumes, in Å³, of: Y 26.9, Ag 32.4 and Al 35.5.", "The remaining notes are on the crystal's structure and ground state.", "DFT often gives a metal weak moments that the real one lacks, so this one's may not be real."]}, "run_times": {"this_property": ["Our DFT code, r²SCAN single point with Bader charges, 2 runs (16 atoms, 200 k-points, spin-polarised): 73 to 89 s each on 16 vCPUs (AMD EPYC)."]}}